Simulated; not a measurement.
{"formula": "Lu6WO12", "space_group": "R-3", "property": "point defect", "of": {"defect": "interstitial W"}, "method": {"name": "r²SCAN supercell at one k-point, searched from several starting structures in PBEsol, corrected for its size, and set against HSE06's band edges", "program": "VASP 6.6.1, with our DFT code for the band edges and the permittivity, and pydefect 0.10.1 for the correction"}, "notes": ["Charges from +6 to +2 were calculated, in a supercell of 76 atoms whose images lie 9.6 Å apart. There, at one mean-value k-point, away from Γ, VASP relaxed 16 defect structures with PBEsol, and then, with r²SCAN, the best at each charge that the defect held. A relaxation stops, often at its first step in the second functional, once it is predicted to gain under 4 meV more in the first or 8 meV in the second, and that gain is counted. One that runs out of steps may have up to 50 meV left. The size correction (after Kumagai and Oba) uses a static permittivity of 18 to 27 by axis.", "The band edges are HSE06's, by our DFT code, 4.3 eV apart. Aligned by the mean electrostatic potential, HSE06's valence-band top lies 0.96 eV below r²SCAN's, and its conduction-band bottom 0.40 eV above r²SCAN's, whose gap is 2.96 eV with the supercell's settings. These values leave out spin–orbit coupling, which narrows the ground state's gap by 0.24 eV. Unless it is said below, a deep level stays put while those edges move, so its depth changes by that edge's shift.", "Each charge's spin was chosen at a k-point that splits degenerate levels, and in PBEsol unless another came close there, so a higher one may be the true one. Only its likeliest places were calculated, so a lower one may have been missed. Only the nearest neighbours are listed, so longer bonds may be left out.", "The remaining notes are on the crystal's structure and ground state.", "In a wide-gap oxide of Ti, V, Nb, Ta, Mo or W, the gap in r²SCAN is typically 0 to 15% below the measured edge of absorption, by our tests.", "With spin–orbit coupling a gap in r²SCAN is usually too narrow, so it needn't be nearer the real one than the gap without."], "caution": "Some of these results are doubtful; see the notes after them.", "structure": {"cell": {"a": 9.601, "c": 9.118}, "sites": [["Lu", "18f", 0.0395, 0.2535, 0.6422], ["W", "3a", 0, 0, 0], ["O", "18f", 0.0301, 0.2209, 0.3981], ["O", "18f", 0.0338, 0.1836, 0.8852]], "relaxed_in": "r²SCAN", "starting_structure": "a calculated one from the Alexandria database"}, "values": {"stable_charges": null, "transition_levels": null, "formation_energy_with_fermi_level_at_valence_band_top_eV": null, "formation_energy_with_fermi_level_in_mid_gap_eV": null}, "ground_state": {"method": "r²SCAN", "program": "our DFT code", "energy_above_hull_meV_per_atom": 0, "magnetic_order": "none"}, "notes_on_the_results": {"notes": ["The defect's levels aren't settled, since r²SCAN puts Lu's 4f levels so high that they make much of the valence-band top, and would take a hole that belongs elsewhere.", "What follows is what came out all the same, and none of it is settled. As the Fermi level rises through the gap, the defect's charge goes from +6 to +4, then +3, then +2, then +1, then 0. (+6/+4) lies 1.53 eV above the valence-band top and 2.79 eV below the conduction-band bottom. It takes more than one electron at once, but there the charge +5 lies 0.05 eV higher, so near that a negative U isn't shown. (+4/+3) lies 2.65 eV above the valence-band top and 1.67 eV below the conduction-band bottom. (+3/+2) lies 2.91 eV above the valence-band top and 1.40 eV below the conduction-band bottom. (+2/+1) isn't settled: at a charge of +1, a further electron may well be held like the one before it, but this method can't show by how much. (+1/0) isn't settled: at a charge of +1, a further electron may well be held like the one before it, but this method can't show by how much. It isn't known whether the defect can turn negative.", "At a charge of +4, it has 6 O at 1.97 to 2.00 Å. At a charge of +3, with one unpaired electron and 74% of the atoms' spin on one W, it has 6 O at 1.99 to 2.07 Å and 1 W at 2.41 Å. At a charge of +2, with two unpaired electrons and 71% of the atoms' spin on one W, it has 6 O at 2.10 Å and 1 W at 2.38 Å. At a charge of +6, it has 6 O at 1.92 Å.", "Formation energy, not settled: 0.68 eV with the Fermi level in mid-gap (−11.02 eV at the valence-band top and 5.93 eV or less at the conduction-band bottom), under the conditions of growth that favour the defect most, with a chemical potential, counted from the element at 0 K, of 0.00 eV for W, in equilibrium with elemental W. Under the conditions that favour it least, it costs 7.13 eV more. Where the energy is below zero, the defect would form until it had moved the Fermi level.", "At a charge of +3 the defect can capture a hole from the valence-band top, which frees 2.65 eV. Its luminescence isn't settled, since its levels aren't, so these numbers are only for information. The atoms then move, by 2.2 amu^½ Å in mass-weighted distance, and give 0.83 eV to phonons, so the emission peaks at 1.82 eV. Of that relaxation, 0.31 eV is the correction for the cell's size, mostly for the ions' polarisation beyond it. The motion and its forces are only those within the cell. By the forces that set off that motion, the phonons' mean energy is 69 meV, and so the Huang–Rhys factor is 12. That makes the band 0.57 eV wide at half its height in the cold, and 0.61 eV at 300 K. The two states' parabolas cross 0.99 eV up, which is the classical barrier to capture without light. Any error in HSE06's gap passes into these energies.", "Where W has a partly filled d or f shell, its levels are less sure, since r²SCAN misplaces such a shell. At a charge of +6 the correction for the cell's size is 4.5 eV. It takes the charge as a point, and hasn't been tested here at so high a charge, so what rests on that state is less sure than usual."], "on_the_method": {"known_error": "This sort of defect wasn't checked systematically, but donors' levels deeper than 0.1 eV were 0.4 eV from measured ones on average, and anion vacancies' 0.6 eV; formation energies were 0.5 eV off for Schottky and Frenkel pairs, nearly all in halides, and a like calculation of neutral oxygen vacancies was 0.8 eV off."}}, "run_times": {"this_property": ["Our DFT code, r²SCAN single point (19 atoms, 54 k-points): 7 s on 4 vCPUs (AMD EPYC 9R45).", "Our DFT code, HSE06 single point with band energies (19 atoms, 3×3×3 k-mesh, bands at 4 k-points): 88 s on 16 vCPUs (AMD EPYC).", "Our DFT code, r²SCAN single point with band energies (19 atoms, 100 k-points, bands at 4 k-points): 15 s on 4 vCPUs (AMD EPYC).", "Our DFT code, r²SCAN DFPT Γ-point phonons, permittivity and Born charges with their ground state (19 atoms, 54 k-points, further k-points of its own for the field's response): 4.3 min on 4 vCPUs (Intel Xeon Platinum 8488C).", "pydefect, finite-size charge corrections, 23 runs: 2 to 3 s each on 4 vCPUs, summing to 49 s.", "Its runs, timed or not, include those on the perfect crystal, and any on an element, but not those behind its hull of competing phases."]}}